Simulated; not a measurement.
{"formula": "CaIrGa6", "space_group": "P4/mmm", "property": "plasma frequency and Fermi velocity", "method": {"name": "r²SCAN", "program": "The DFT code and BoltzTraP2 26.3.1", "known_error": "In our tests on 28 metals, its plasma frequencies missed the measured ones by 13% in the median and were mostly too high, most of all in the magnets Fe and FeSn, at 1.7 and 2.6 times the measured."}, "notes": ["BoltzTraP2 interpolated the bands from 858 irreducible k-points. The sums over the Fermi surface are at 300 K, without spin–orbit coupling. The plasma frequency is Drude's, unscreened. All electrons are taken to have one mean free path λ, which isn't calculated. Correlations that make electrons heavier are left out."], "structure": {"cell": {"a": 4.212, "c": 8.405}, "sites": [["Ca", "1a", 0, 0, 0], ["Ir", "1b", 0, 0, 0.5], ["Ga", "2h", 0.5, 0.5, 0.1443], ["Ga", "4i", 0, 0.5, 0.3314]], "relaxed_in": "r²SCAN", "starting_structure": "a calculated one from the Open Quantum Materials Database"}, "values": {"plasma_frequency_eV": 5.48, "rms_fermi_velocity_1e5_m_per_s": 8.53, "resistivity_times_mean_free_path_1e-16_ohm_m2": 14.6, "lowest_plasma_frequency_eV": 4.84, "highest_plasma_frequency_eV": 5.78, "resistivity_times_mean_free_path_along_best_axis_1e-16_ohm_m2": 13.0, "resistivity_times_mean_free_path_along_worst_axis_1e-16_ohm_m2": 19.7}, "ground_state": {"method": "r²SCAN", "program": "dft", "energy_above_hull_meV_per_atom": 17, "magnetic_order": "none"}, "notes_on_the_results": {"notes": ["The plasma frequency is 5.78 eV in the ab plane and 4.84 along c, with a root mean square of 5.48. On their own k-mesh, these sums have 0.29 states per eV and atom at the Fermi level.", "The resistivity times λ is 13.0 × 10⁻¹⁶ Ω m² in the ab plane and 19.7 along c, with a harmonic mean of 14.6."]}, "run_times": {"this_property": ["r²SCAN single point with band energies, 2 runs (8 atoms, 294 k-points): 16 s (bands at 60 k-points) and 17 s (bands at 140 k-points) on 4 vCPUs (AMD EPYC).", "r²SCAN single point with band energies, 5 runs (8 atoms, 294 k-points): from 9 s (bands at 354 k-points) to 17 s (bands at 858 k-points) on 16 vCPUs (AMD EPYC), summing to 58 s.", "BoltzTraP2, band interpolation and Boltzmann transport, 4 runs (8 atoms, 4 bands): from 6 s (60 irreducible k-points) to 14 s (858 irreducible k-points) on 4 vCPUs (AMD EPYC), summing to 41 s.", "Together these used 20 vCPU-minutes."]}}